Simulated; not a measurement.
{"formula": "CuAuSe3", "space_group": "Pnma", "property": "electric field gradients and quadrupole couplings", "method": {"name": "r²SCAN", "program": "dft", "known_error": "These runs use's own PAW data, which differ from the ground state's."}, "notes": ["The gradients are for atoms at rest. Vzz is the tensor's principal value of largest size. A coupling is the size of eQVzz/h, for the isotope's tabulated quadrupole moment Q (Stone, IAEA, INDC(NDS)-0833, 2021). A site's number counts its element's sites in the structure's order.", "Spin–orbit coupling is left out, which can move the gradients at and beside Au. In our tests it moved some heavy elements' by next to nothing, and Bi's in Bi₂Se₃ by over half."], "caution": "Some of these results are doubtful; see the notes after them.", "structure": {"cell": {"a": 6.56, "b": 8.647, "c": 8.121}, "sites": [["Cu", "4c", -0.0001, 0.25, 0.3901], ["Au", "4a", 0, 0, 0], ["Se", "4c", 0.3606, 0.25, 0.3792], ["Se", "8d", 0.1743, 0.6092, 0.3943]], "relaxed_in": "r²SCAN", "starting_structure": "a calculated one from the Alexandria database"}, "values": {"sites": {"Cu": {"Vzz_1e21_V_per_m2": 3.43, "asymmetry": 0.93, "isotope": "63Cu", "quadrupole_coupling_size_MHz": 18.2, "highest_NQR_line_MHz": 10.3}, "Au": {"Vzz_1e21_V_per_m2": 15.4, "asymmetry": 0.78, "Vzz_axis": "at 88° to its shortest bond (to Se)", "isotope": "197Au", "quadrupole_coupling_size_MHz": 204, "highest_NQR_line_MHz": 112}, "Se1": {"Vzz_1e21_V_per_m2": 23.8, "asymmetry": 0.89}, "Se2": {"Vzz_1e21_V_per_m2": 39.5, "asymmetry": 0.79}}}, "ground_state": {"method": "r²SCAN", "program": "dft", "energy_above_hull_meV_per_atom": 56, "magnetic_order": "none"}, "notes_on_the_results": {"notes": ["By Löwdin's projections in the DFT code, Au's d orbitals hold 9.49 electrons, and dxy + dx²−y² − (dxz + dyz)/2 − dz² is −0.35, with z along the axis of Vzz. These counts move charge from anions to cations, so they compare only between sites with like neighbours, and to about 0.03 electron. A positive imbalance makes Vzz more positive, but uneven p orbitals, which aren't counted, often outweigh it.", "The gradient at Au is less sure than the known error says. Those of linear gold(I) were 11 to 38% too small, and those of square-planar gold(III) up to 1.9 mm/s off, most of all where the measured one is near zero.", "At Cu, Se1 and Se2, a coarser mesh of k-points may change the gradient by up to a quarter, or by 0.04 × 10²¹ V/m² where it is small.", "Where the asymmetry is near 1, Vzz's sign and axis say little."]}, "run_times": {"this_property": ["r²SCAN single point with electric field gradients (20 atoms, 420 k-points): 97 s on 16 vCPUs (Intel Xeon).", "r²SCAN single point with electric field gradients on a coarser k-mesh as a check (20 atoms, 200 k-points): 53 s on 4 vCPUs (Intel Xeon).", "r²SCAN single point (20 atoms, 200 k-points): 39 s on 16 vCPUs (AMD EPYC).", "Together these used 40 vCPU-minutes."]}}